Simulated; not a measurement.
{"formula": "LiTl2Rh3F12", "space_group": "R-3m", "property": "Bader charges", "method": {"name": "r²SCAN, with Bader's analysis of the density", "program": "our DFT code", "known_error": "In our tests on over 100 crystals, our DFT code's and VASP's mean charges of an element differed by 0.01 e in the median, and by about 0.3 e at most, in perchlorates, where our DFT code's match a calculation with all the electrons."}, "notes": ["Sites are numbered by element in the order of the structure's list, and are given only where an element's atoms differ by 0.05 e or more.", "A Bader charge is not an oxidation state: in a salt it's usually smaller, and in an alloy it also counts how the atoms share the space.", "Our own script averages the atoms' charges, and gives any maximum of the density on a bond between two like atoms of a non-metal or metalloid to those atoms.", "The values leave out spin–orbit coupling.", "The remaining notes are on the crystal's structure and ground state.", "In our tests on compounds of Rh, Ir, Pd, Pt or Au with oxygen or a halogen, the gap in r²SCAN was typically 30 to 50% narrower than HSE06's, which may itself be too wide."], "values": {"mean_charges_e": {"Li": 0.92, "Tl": 0.91, "Rh": 1.68, "F": -0.65}, "charges_of_unlike_sites_e": {"F1": -0.61, "F2": -0.69}, "mean_basin_volumes_Å3": {"Li": 2.9, "Tl": 32.9, "Rh": 12.0, "F": 13.6}}, "structure": {"cell": {"a": 7.2, "c": 18.019}, "sites": [["Li", "3a", 0, 0, 0], ["Tl", "6c", 0, 0, 0.3493], ["Rh", "9d", 0.5, 0, 0.5], ["F", "18h", 0.1366, 0.8634, 0.1938], ["F", "18h", 0.1361, 0.8639, 0.9401]], "relaxed_in": "r²SCAN", "starting_structure": "a calculated one from the Alexandria database"}, "ground_state": {"method": "r²SCAN", "program": "our DFT code", "energy_above_hull_meV_per_atom": 18, "magnetic_order": "none"}, "run_times": {"this_property": ["Our DFT code, r²SCAN single point with Bader charges (18 atoms, 162 k-points): 34 s on 4 vCPUs (Intel Xeon)."]}}